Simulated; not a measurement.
{"property": "capture of carriers at a defect's level", "host": "zinc-blende GaAs", "formula": "GaAs", "space_group": "F-43m", "defect": "Be on a site of Ga next to a vacancy of Ga", "symbol": "Be_Ga–v_Ga", "level": "(-1/-2)", "series": ["Capture at the levels of Be_Ga–v_Ga in zinc-blende GaAs", "Capture at the (-1/-2) level of Be_Ga in zinc-blende GaAs, alone and with a neighbouring defect", "Capture at the (-1/-2) level of v_Ga in zinc-blende GaAs, alone and with a neighbouring defect"], "method": "Every value is calculated by DFT, and not measured, in our plane-wave PAW DFT code. Each is under its method's name: the screened hybrid HSE06; DD-r²SCAN, which is r²SCAN with a share of 1/ε∞ = 0.086 of unscreened exact exchange; the middle-range hybrid HISS; or plain r²SCAN, whose gap is too narrow. The cell has 216 sites, on r²SCAN's lattice, with one mean-value k-point and smooth cutoffs centred on 300 eV (HSE06 and HISS) and 360 eV (DD-r²SCAN and r²SCAN). The defect's runs and the band edges take large frozen cores for As. Each charge's start came from a search of many sites, shapes and spins in r²SCAN and HSE06, on an earlier build. HSE06 relaxed those starts. To find two states that a downhill path joins, one charge's structure is then given the other charge and relaxed. Each method relaxed both states at those spins, and followed each along the line through the minima, with closed shells kept unpolarised. Lower electronic states were searched for at both minima's structures, and not at the other points. The points take a looser SCF tolerance than the default, which moved a test's energy by under 0.2 meV. Where the carrier leaves its orbital on the defect, the difference of the two curves is extended as a straight line. Levels have Kumagai and Oba's correction (Phys. Rev. B 89, 195205), and count from that method's own band edges. The ions beyond the cell are added, as a second vibration that a point charge displaces, to the relaxation energies, Huang–Rhys factors, light, barriers and cross-sections. Cross-sections follow Alkauskas, Yan and Van de Walle (Phys. Rev. B 90, 075202), on each method's anharmonic curves. All take HSE06's electron–phonon coupling with the bands within 26 meV of the edge, uncorrected for the cell's charge, and a point charge's Sommerfeld factor at HSE06's harmonic mean mass. That analysis is by our own code. There is no spin–orbit coupling, dispersion term, vibrational entropy or narrowing of the gap by vibrations.", "lab_check": {"result": "This kind missed most of the marks that were set before it was compared with measurements. Only its levels passed. The figures are HSE06's, mostly for Si, Ge and GaN, and no gate oxide or silicon nitride was checked.", "levels": "Passed in HSE06 and DD-r²SCAN, and missed in the other two. 55 of 57 were found, and missed by 0.13 eV on average (10% of the gap), and by up to 0.67. DD-r²SCAN's missed by 0.13, HISS's by 0.18 and r²SCAN's by 0.28. Differences within a host missed by 0.14 eV, which is 90% of their mean size, though those over 0.2 eV had the right sign in 93% of pairs. The only three in oxides (Ga₂O₃ and ZnO) were all about 0.4 eV too shallow (34 to 71% of their depth). HSE06's gaps of GaN and AlN are 8% too narrow, and the other hybrids' 5 to 16% too wide. Oxides' gaps may be further off.", "relaxation_energies": "Missed. 20 were too large by 0.17 eV on average (53% of the measured mean), as an offset and not a factor, and the other hybrids' were larger still. In GaN about 0.07 eV of that comes from how the measured ones are defined. Changes within a host were good to 28%, and those over 0.1 eV had the right sign in 96% of pairs. Ten phonon energies were 37% too low, largely as they leave out the ions beyond the cell.", "light": "Missed. All 16 energies were too low, by 0.45 eV on average (17%; DD-r²SCAN's missed by 12% and HISS's by 11%) and by up to 1.3 in ZnO, though changes over 0.2 eV within a host all had the right sign. Ten widths in GaN were within 11% on average, but their order was unreliable.", "cross_sections": "Missed badly. 30 of 44 got a value. The 16 that release under three times their relaxation energy were off by a median factor of 10, and by up to 10⁵. The other 14 were off by a median factor of about 6,000, and by up to 10¹⁰ or more, nearly all too low, as were all 7 at attractive centres.", "barriers": "Missed. The cross-sections' own had a value for only 11, which missed by 0.02 eV on average, or as much as their size. Of the 16 classical barriers on the curves, 8 were under 0.1 eV, and the rest were 0.12 to 2.3 eV. So a high barrier or a small cross-section here doesn't show that the real capture is slow."}, "known_error": "A random sample, of 69 levels of 25 defects, was repeated in HSE06 in a cell about twice as large, at one k-point. In gaps over 2 eV the levels moved by 0.3% of the gap on average, the relaxation energies by 1.5% of their mean and the barriers by 5% of theirs. In narrower gaps those were 1.3%, 7% and 27%, the last mostly in a few cases. Cross-sections typically moved under twofold, but at worst by over 10⁵ (in Ge). By the later, fuller set of those repeats, about one in nine distances between the minima, and one in seven Huang–Rhys factors, moved by 10% or more. Searching 26 crossings in all coordinates changed their barriers by about 20% of their mean, and lowered 5 by over 0.1 eV. In a small cell, VASP's HSE06 repeated 172 sums of the two relaxation energies to 0.3% of their mean in the wider gaps, and to 0.5% in the narrower. In one more it ended in another electronic state, and was 55% higher. A barrier that rests on an extended curve is rough. Searching 61 defects again, with three times the random moves, found a lower state at 7 of their 183 stable charges (4%).", "definitions": "Q is the mass-weighted distance along the straight line from the higher charge's minimum (x = 0) to the lower's (x = 1). A charge's relaxation energy is its energy at the other's structure above its own minimum. Its phonon energy is from the cell's curvature along Q about that minimum, and its Huang–Rhys factor counts the phonons in its relaxation. A barrier on the curves is the least classical energy at which the two states meet, with the carrier at its band's edge. Tunnelling or a crossing off the line can make a real activation energy far lower, and a repulsive centre's field adds to it. Marcus's is (released − λ)²/4λ, for the mean relaxation energy λ, where the two are within twofold. A capture is inverted if it releases more than the final charge's relaxation energy. Light's energies are vertical ones, between the level and that band's edge. They're given where they lie in the gap and both charges keep the carrier on the defect, and don't show that it glows. A width is at half height, for a Gaussian. It takes one vibration along the line for all those in the cell, and so is narrower than they would give wherever soft and stiff ones both take part. A cross-section is for direct capture by many phonons alone, into one final structure, and is the coefficient over √(3kT/m), with the density-of-states mass. It leaves out capture through excited or hydrogen-like states, other vibrations, Auger capture and light, so a real one can be far larger. The carrier is taken to be in its band, though many oxides trap holes by themselves. A host's atom between the sites, with an empty site beside it, has sometimes just swung aside by about 1 Å, with its bonds whole. A small v is a vacancy.", "notes_with_values_in_HSE06_unless_they_name_another_method": ["Some of these results are doubtful; see the notes after them."], "band_gap_eV": {"HSE06": 1.35, "DD-r²SCAN": 1.35, "HISS": 1.72, "r²SCAN": 0.96}, "level_above_valence_band_eV": {"HSE06": 0.36, "DD-r²SCAN": 0.38, "HISS": 0.53, "r²SCAN": 0.19}, "distance_between_the_minima_u½Å": {"HSE06": 2.86, "DD-r²SCAN": 2.97, "HISS": 3.81, "r²SCAN": 2.47}, "longest_move_of_an_atom_Å": {"HSE06": 0.14, "DD-r²SCAN": 0.19, "HISS": 0.18, "r²SCAN": 0.13}, "part_of_each_relaxation_energy_from_ions_beyond_the_cell_eV": 0.01, "states": [{"charge": -1, "net_spin_μB": 3, "structure_in_HSE06": "One Be lies on a 4-fold site of Ga, with 4 As at 2.27 to 2.29 Å. A 4-fold site of Ga is empty, 4.03 Å from the Be.", "relaxation_is_a_rough_one_from_an_extended_curve_in": "DD-r²SCAN and r²SCAN", "relaxation_energy_eV": {"HSE06": 0.15, "DD-r²SCAN": 0.14, "HISS": 0.2, "r²SCAN": 0.1}, "phonon_energy_meV": {"HSE06": 12, "DD-r²SCAN": 11, "HISS": 9, "r²SCAN": 11}, "Huang_Rhys_factor": {"HSE06": 12.0, "DD-r²SCAN": 12.0, "HISS": 21.0, "r²SCAN": 8.0}}, {"charge": -2, "net_spin_μB": 2, "structure_in_HSE06": "One Be lies on a 4-fold site of Ga, with 4 As at 2.27 to 2.29 Å. A 4-fold site of Ga is empty, 4.03 Å from the Be.", "relaxation_energy_eV": {"HSE06": 0.19, "DD-r²SCAN": 0.22, "HISS": 0.28, "r²SCAN": 0.15}, "phonon_energy_meV": {"HSE06": 13, "DD-r²SCAN": 14, "HISS": 13, "r²SCAN": 14}, "Huang_Rhys_factor": {"HSE06": 14.0, "DD-r²SCAN": 15.0, "HISS": 20.0, "r²SCAN": 10.0}}], "electron_capture": {"reaction": "Be_Ga–v_Ga(-1) + e⁻ → Be_Ga–v_Ga(-2)", "centre": "repulsive", "energy_released_eV": {"HSE06": 0.99, "DD-r²SCAN": 0.97, "HISS": 1.19, "r²SCAN": 0.77}, "barrier_rests_on_an_extended_curve_in": "HSE06, DD-r²SCAN, HISS and r²SCAN", "barrier_on_the_curves_eV": {"HSE06": 0.72, "DD-r²SCAN": 0.54, "HISS": "0.6 to 1.1, by where the extension begins", "r²SCAN": 0.51}, "Marcus's_barrier_eV": {"HSE06": 0.97, "DD-r²SCAN": 0.87, "HISS": 0.93, "r²SCAN": 0.84}, "emitted_light_eV": {"HSE06": 0.79, "DD-r²SCAN": 0.75, "HISS": 0.91, "r²SCAN": 0.62}, "its_width_at_0_K_eV": {"HSE06": 0.13, "DD-r²SCAN": 0.15, "r²SCAN": 0.13}, "absorbed_light_that_frees_the_carrier_eV": {"HSE06": 1.14, "HISS": 1.39}, "doubts_on_the_cross_section": "In HSE06 the capture releases over three times its relaxation energy, where one vibration gives far too little, and other routes usually take over.", "direct_multiphonon_cross_section_at_300_K_cm²": {"HSE06": "under 1e-24", "DD-r²SCAN": "under 1e-24", "r²SCAN": 2.6e-24}, "in_HSE06": {"coupling_eV_per_u½Å": 0.0011, "coupling_taken_at": "Be_Ga–v_Ga(-2)", "Sommerfeld_factor_at_300_K": 0.24}}, "hole_capture": {"reaction": "Be_Ga–v_Ga(-2) + h⁺ → Be_Ga–v_Ga(-1)", "centre": "attractive", "energy_released_eV": {"HSE06": 0.36, "DD-r²SCAN": 0.38, "HISS": 0.53, "r²SCAN": 0.19}, "barrier_rests_on_an_extended_curve_in": "HSE06, DD-r²SCAN, HISS and r²SCAN", "barrier_on_the_curves_eV": {"HSE06": 0.11, "DD-r²SCAN": 0.12, "HISS": 0.19, "r²SCAN": 0.02}, "Marcus's_barrier_eV": {"HSE06": 0.05, "DD-r²SCAN": 0.06, "HISS": 0.09, "r²SCAN": 0.01}, "emitted_light_eV": {"HSE06": 0.21, "HISS": 0.33}, "its_width_at_0_K_eV": {"HSE06": 0.1, "HISS": 0.11}, "absorbed_light_that_frees_the_carrier_eV": {"HSE06": 0.55, "DD-r²SCAN": 0.59, "HISS": 0.81, "r²SCAN": 0.34}, "doubts_on_the_cross_section": "A value over 7.3e-14 cm² passes what s-wave scattering allows at 300 K, so it only shows that the capture is very fast.", "direct_multiphonon_cross_section_at_300_K_cm²": {"HSE06": 3.8e-14, "DD-r²SCAN": 2.6e-14, "r²SCAN": 4e-13}, "its_range_among_the_hybrids_in_decades": 0.2, "in_HSE06": {"coupling_eV_per_u½Å": 0.023, "coupling_taken_at": "Be_Ga–v_Ga(-1)", "Sommerfeld_factor_at_300_K": 8.7, "coefficient_at_300_K_cm³_per_s": 5.9e-07, "cross_section_cm²": {"150 K": 1e-14, "450 K": 6.7e-14}, "its_activation_energy_near_300_K_eV": 0.04}}, "agreement_between_methods": {"the_level_lies": {"in the gap's lower half": "HSE06, DD-r²SCAN, HISS and r²SCAN"}, "the_lower_barrier_on_the_curves_is": {"the hole's": "HSE06, DD-r²SCAN and r²SCAN"}, "the_electron's_capture_is": {"inverted": "HSE06, DD-r²SCAN, HISS and r²SCAN"}, "the_hole's_capture_is": {"inverted": "HSE06, DD-r²SCAN, HISS and r²SCAN"}, "range_of_λ_among_the_hybrids_as_percent_of_its_mean": 35}, "atoms_in_HSE06": {"orbital_that_takes_the_carrier": "By Löwdin's projections at x = 0.5 and one k-point, which can make like atoms differ, it has 33% on As6 (mostly p), 10% on As4 (mostly p) and 9% on As3 (mostly p), and 14% on the half of the atoms that is furthest from the defect.", "bonds_and_near_distances_that_change_most_Å_from_-1_to_-2": ["As4–As3 3.710 → 3.578", "As5–As6 4.096 → 3.980", "As4–As6 3.705 → 3.596", "Ga3–As6 2.468 → 2.431", "Ga4–As6 2.468 → 2.432", "As4–Ga1 2.474 → 2.443", "Ga2–As3 2.473 → 2.443", "Ga4–As9 2.452 → 2.481", "Ga3–As8 2.453 → 2.481"], "shortest_distances_between_a_vacancy's_neighbours_Å": ["As–As 3.71 → 3.58 (4.01 in the perfect crystal)", "As–As 3.71 → 3.60 (4.01 in the perfect crystal)", "As–As 3.70 → 3.60 (4.01 in the perfect crystal)", "As–As 3.94 → 3.90 (4.01 in the perfect crystal)", "As–As 3.94 → 3.90 (4.01 in the perfect crystal)", "As–As 4.10 → 3.98 (4.01 in the perfect crystal)"], "columns": "atom | place at x = 0, in Å from the defect's middle | move to x = 1, in Å | moments at x = 0 and 1, in μB | Bader charges likewise", "nearest_atoms": ["Be1 | 0.02 -1.43 1.43 | 0.01 0.00 0.00 | 0.03 0.02 | 1.54 1.54", "As1 | 1.31 -2.73 0.09 | 0.01 0.00 0.00 | 0.00 0.00 | -1.03 -1.03", "As2 | 1.31 -0.08 2.73 | 0.01 0.00 0.00 | 0.00 0.00 | -1.03 -1.03", "As3 | 1.30 2.75 -0.12 | 0.01 -0.07 -0.01 | 0.38 0.28 | -0.62 -0.61", "As4 | 1.30 0.12 -2.75 | 0.01 0.02 0.08 | 0.39 0.27 | -0.62 -0.62", "As5 | -1.36 -0.15 0.15 | 0.00 -0.01 0.01 | 0.60 0.59 | -0.80 -0.79", "As6 | -1.31 2.75 -2.75 | 0.05 -0.09 0.10 | 0.41 0.03 | -0.61 -0.66", "As7 | -1.35 -2.73 2.73 | 0.01 0.00 0.00 | 0.04 0.04 | -1.00 -1.00", "Ga1 | 2.72 -1.38 -1.39 | 0.02 -0.01 -0.02 | 0.03 0.01 | 0.79 0.78", "Ga2 | 2.72 1.39 1.38 | 0.02 0.02 0.01 | 0.03 0.01 | 0.79 0.78", "Ga3 | -2.80 4.21 -1.42 | 0.01 -0.03 -0.11 | 0.04 0.01 | 0.79 0.77", "Ga4 | -2.80 1.42 -4.21 | 0.01 0.11 0.03 | 0.04 0.01 | 0.79 0.77", "Ga5 | -0.02 4.22 -4.22 | -0.10 -0.05 0.05 | 0.03 0.01 | 0.80 0.78", "As8 | -1.43 5.67 -0.01 | -0.01 -0.03 -0.03 | 0.00 0.00 | -0.82 -0.82", "As9 | -1.43 0.01 -5.67 | -0.01 0.03 0.03 | 0.00 0.00 | -0.82 -0.82"]}, "curves_in_HSE06": {"columns": "x | Q in u½Å | the cell's energy in eV above its own minimum, of Be_Ga–v_Ga(-1) | of Be_Ga–v_Ga(-2). Brackets mark a point that the curve leaves out, as one charge's electrons are changing their state there or before it, and a dash one that wasn't obtained.", "points": ["-4.09 | -11.71 | 2.583 | –", "-3.00 | -8.58 | 1.396 | –", "-1.99 | -5.69 | 0.607 | –", "-0.99 | -2.84 | 0.148 | (0.522)", "0.00 | 0.00 | 0.000 | 0.177", "0.25 | 0.72 | 0.009 | 0.099", "0.50 | 1.43 | 0.036 | 0.044", "0.75 | 2.15 | 0.079 | 0.011", "1.00 | 2.86 | 0.136 | 0.000", "1.89 | 5.41 | (0.352) | 0.138", "2.85 | 8.17 | – | 0.596", "3.85 | 11.03 | – | 1.395", "4.91 | 14.06 | – | 2.591"]}, "host_crystal": {"primitive_cell_Å": ["2.8340 -2.8341 0.0000", "-2.8340 0.0000 -2.8340", "2.8340 2.8341 0.0000"], "supercell_matrix": [[3, 6, 3], [3, 0, 3], [3, 0, -3]], "nearest_image_Å": 17, "means_over_directions_in_r²SCAN": {"optical_permittivity": 11.67, "static_permittivity": 13.6, "mean_longitudinal_optical_phonon_meV": 36}, "masses_of_one_band_and_valley_in_HSE06": {"electron": {"density_of_states": 0.061, "harmonic_mean": 0.061}, "hole": {"density_of_states": 0.58, "harmonic_mean": 0.13}}}, "notes_on_the_results": {"notes_with_values_in_HSE06_unless_they_name_another_method": ["This Be_Ga–v_Ga(-1) lies 0.05 eV above the lowest that was found at that charge, though at one k-point that may only reflect how it's turned. The level between the two charges' lowest states is at 0.41 eV from the valence band's edge.", "In the search for starts Be_Ga–v_Ga(-1) had another spin within 0.1 eV, so its spin is undecided.", "In the search for starts this pair at -2 lay above its separated parts at every Fermi level, so there it isn't bound, and would last only while they can't move.", "In HISS an atom ended over 0.25 Å from its start, so the values are for another structure than HSE06's.", "In HISS the range of the electron's barrier includes an extension from a point at which two orbitals seem to mix, which tends to be too high.", "In HISS the carrier changes its orbital on the defect between the minima. The curves keep to one orbital, so barriers beyond that change are less sure.", "In this host bonds that should be equal can come out slightly unequal. "]}, "run_times": ["HSE06 relaxation and search for lower electronic states in our DFT code, 3 runs (215 atoms): 39 to 51 s each on one H100.", "HSE06 in our DFT code: both charges' relaxations, the points of both curves, and the searches for lower electronic states (215 atoms): 341 s on one H100.", "HSE06 relaxation of the perfect supercell, and band edges in the primitive cell, in our DFT code (216 atoms): 13 s on one H200.", "HSE06 electron–phonon couplings with the band edges in our DFT code (215 atoms): 222 s on one H100.", "DD-r²SCAN in our DFT code: both charges' relaxations, the points of both curves, and the searches for lower electronic states (215 atoms): 423 s on one H100.", "DD-r²SCAN relaxation of the perfect supercell, and band edges in the primitive cell, in our DFT code (216 atoms): 17 s on one H100.", "HISS in our DFT code: both charges' relaxations, the points of both curves, and the searches for lower electronic states (215 atoms): 381 s on one H100.", "HISS relaxation of the perfect supercell, and band edges in the primitive cell, in our DFT code (216 atoms): 24 s on one H100.", "r²SCAN in our DFT code: both charges' relaxations, the points of both curves, and the searches for lower electronic states (215 atoms): 2,762 s on 32 vCPUs (Intel Xeon 6975P-C).", "r²SCAN relaxation of the perfect supercell, and band edges in the primitive cell, in our DFT code (216 atoms): 34 s on 32 vCPUs (AMD EPYC)."]}